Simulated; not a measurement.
{"series": "Ir(CH2CHCH)*, on the clean faces of conductors", "what_changes": "the face", "about": "These values are gathered from the members' own records, and the series may have further members that aren't given here. A pair of members is compared in the methods that have both. The methods disagree on it if two put it in opposite orders, each by more than any stated margin, and it's otherwise too close to tell if one is within that margin. Signs are counted likewise. A percentage is null where the mean size is within the margin. Agreement between methods doesn't show that they're right.", "quantities": [{"quantity": "the energy of Ir(solid) + 3 CH4(g) → Ir(CH2CHCH)* + 4 H2(g), in eV", "methods_and_checks": ["Plane-wave PAW DFT. rev-vdW-DF2 made the structures and vibrations, from starts that learned potentials proposed, and r²SCAN+rVV10, optB88-vdW and RPBE are single points on those structures. optB88-vdW is close kin to rev-vdW-DF2, so their agreement shows little, and RPBE has no dispersion, so it binds large fragments too weakly. A star marks what is adsorbed. Each fragment is alone in its cell on a clean face, where a film that grows is crowded and rough. Energies are electronic, with no zero-point energy unless they say so. Against 9 binding energies of H, O and small molecules on Ru, Rh and Ir, derived from measurements, the mean absolute error was 0.33 eV (29% of the mean size) in rev-vdW-DF2, 0.49 (43%) in r²SCAN+rVV10, 0.33 (29%) in optB88-vdW and 0.29 (25%) in RPBE. In rev-vdW-DF2, all of them were too strong. RPBE's error is mostly that of NH₃ and two alkanes, which it binds too weakly or not at all. In rev-vdW-DF2, 7 differences between them of over 0.2 eV (0.61 on average) were 25% off, and 100% had the right sign. So rev-vdW-DF2 missed our pass mark (0.2 eV and 25%, with differences under 50% off and 85% right in sign). Trends between faces are barely tested. No measured case had a halogen, a precursor or a large ligand, or was on Mo or a compound. In all 26 whole reactions that were checked against tabulated enthalpies (of metal halides, carbonyls and RuO₄), all four methods put the way from the gaseous precursor to the film too far uphill, by a mean 1.6 to 1.9 eV a molecule (47% to 57% of the mean size). Their spread doesn't show this error, and how it's shared among the steps is unknown."], "members": [{"member": "Ir(100)", "rev-vdW-DF2": 2.46, "r²SCAN+rVV10": 2.61, "optB88-vdW": 2.44, "RPBE": 3.4}, {"member": "Ir(111)", "rev-vdW-DF2": 3.65, "r²SCAN+rVV10": 3.88, "optB88-vdW": 3.6, "RPBE": 4.49}, {"member": "Ir(211)", "rev-vdW-DF2": 1.96, "r²SCAN+rVV10": 2.1, "optB88-vdW": 1.98, "RPBE": 2.95}, {"member": "IrAl(110)", "rev-vdW-DF2": 3.58, "r²SCAN+rVV10": 3.84, "optB88-vdW": 3.54, "RPBE": 4.32}, {"member": "IrSi(011)", "rev-vdW-DF2": 3.23, "r²SCAN+rVV10": 3.39, "optB88-vdW": 3.32, "RPBE": 4.19}], "agreement": {"margin": 0.05, "all methods but RPBE": {"on_each_member's_sign": {"agree": 5, "disagree": 0}, "on_each_pair's_order": {"agree": 9, "disagree": 0, "too_close_to_tell": 1}}, "all methods": {"on_each_member's_sign": {"agree": 5, "disagree": 0}, "on_each_pair's_order": {"agree": 9, "disagree": 0, "too_close_to_tell": 1}}, "r²SCAN+rVV10 against rev-vdW-DF2": {"on_each_member's_sign": {"agree": 5, "disagree": 0}, "on_each_pair's_order": {"agree": 9, "disagree": 0, "too_close_to_tell": 1}, "mean_difference": 0.188, "mean_absolute_difference_as_percent_of_the_mean_size": 6.3, "mean_absolute_difference_in_changes_between_members_as_percent_of_their_mean_size": 7.1}, "optB88-vdW against rev-vdW-DF2": {"on_each_member's_sign": {"agree": 5, "disagree": 0}, "on_each_pair's_order": {"agree": 10, "disagree": 0}, "mean_difference": 0.0, "mean_absolute_difference_as_percent_of_the_mean_size": 1.5, "mean_absolute_difference_in_changes_between_members_as_percent_of_their_mean_size": 7.6}, "RPBE against rev-vdW-DF2": {"on_each_member's_sign": {"agree": 5, "disagree": 0}, "on_each_pair's_order": {"agree": 10, "disagree": 0}, "mean_difference": 0.894, "mean_absolute_difference_as_percent_of_the_mean_size": 30.0, "mean_absolute_difference_in_changes_between_members_as_percent_of_their_mean_size": 13.8}}}]}